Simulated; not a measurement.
{"material": "amorphous Ba₀.₉Ga₀.₁O₁.₀₅ on 4H-SiC", "family": "amorphous insulators on GaN and silicon carbide", "design": {"channel": "4H-SiC", "host": "Ba", "guest": "Ga", "share": 0.1, "nitrogen": 0}, "what": "one cell of amorphous Ba₀.₉Ga₀.₁O₁.₀₅", "formula": "Ba41Ga4O47", "method": "Quenched from the melt with the learned potential PET-MAD, which also gave the vibrations, and relaxed with its cell in r²SCAN (our DFT code). The gap with vibrations is from one snapshot, so its difference from the gap at rest is noisy. A gap is at Γ. It passes over one filled level for every 20 anions, and up to as many empty ones that are spread over fewer than ten atoms. Our DFT code is version 0.2.0, and VASP is version 6.6.1, in our patched build r10. PET-MAD gives forces in two ways, as the gradient of its energy and by a quicker direct prediction, which needn't agree with it. This cell was quenched with the gradient, and the glasses in the method's own check against measurements with the direct forces. The optical permittivity is from r²SCAN in VASP.", "check_against_measurements": {"summary": "Barriers for holes were compared with 18 photoemission values from three groups, mostly of simple oxides on GaN. A change of insulator within one group's values was 0.63 eV off, against 1.03 eV for predicting no change, but among the metal oxides alone it was hardly better than predicting no change. Barriers for electrons failed the same check (1.6 eV off, no better than no change), and oxynitrides, the interface's own dipole and the other properties are unchecked.", "properties": {"barrier for holes": {"bar": "missed, with an error in a change of 0.63 eV, where 0.5 was allowed and predicting no change gives 1.03", "least_change_taken_as_resolved": "0.65 eV"}}, "failed": {"barrier for electrons": "an error in a change of 1.63 eV, against a bar of 0.50 and 1.60 for predicting no change"}}, "known_limit": "Against 12 measured cases on GaN and SiC, ten of this method's conduction edges were within about 0.8 eV, as often high as low. MgO's was about 3 eV too low, and that of an oxide of Al and Ti 1.5 eV too high. So a change in the barrier for electrons between insulators was no better than predicting none.", "caveats": ["By our own rule, a cell is partly crystallised if its cations' strongest Bragg peak is over half a perfect crystal's. Glassy ones have 0.15 to 0.4 of it, and some lie between.", "The hybrid's gaps of these glasses can miss those of real films by about 2 eV either way. Silica's is 9.9 eV against a measured 8.9 (Afanas'ev and Stesmans, 2000), and MgO's barriers on GaN are 2.3 eV for holes and 0.1 for electrons, against a measured 1.2 and 2.8 (Supardan and colleagues, 2019)."], "quench_ps": 13.8, "partly_crystallised": false, "density_g_cm3": 5.254, "optical_permittivity_zz": 3.63, "gap_ev": {"r2scan": 2.67, "hse06": 3.547, "dielectric_dependent_pbe0": 4.475, "dielectric_dependent_pbe0_with_vibrations": 4.302}, "cations": {"Ba": {"anions_around": 4.854, "median_bond_angstrom": 2.671}, "Ga": {"anions_around": 4.0, "median_bond_angstrom": 1.866}}, "largest_force_left_ev_angstrom": 0.058, "structure_from_learned_potential": {"lattice_angstrom": [[12.931, 0.0, 0.0], [0.0, 12.931, 0.0], [0.0, 0.0, 12.931]], "sites_fractional": [["Ba", 0.7791, 0.7536, 0.2683], ["O", 0.3005, 0.9947, 0.6575], ["O", 0.3755, 0.9764, 0.2034], ["Ba", 0.7917, 0.9569, 0.0599], ["Ba", 0.2383, 0.5889, 0.0296], ["O", 0.3825, 0.3067, 0.737], ["Ba", 0.4488, 0.4569, 0.2384], ["O", 0.8825, 0.7664, 0.4426], ["Ba", 0.7297, 0.4695, 0.3031], ["O", 0.5409, 0.23, 0.8837], ["Ba", 0.358, 0.1693, 0.5789], ["Ba", 0.9651, 0.9309, 0.3733], ["Ba", 0.616, 0.0477, 0.495], ["O", 0.0165, 0.0503, 0.9615], ["Ba", 0.1552, 0.9008, 0.5969], ["Ba", 0.6908, 0.7734, 0.8345], ["O", 0.601, 0.3932, 0.7305], ["Ba", 0.3458, 0.2389, 0.9319], ["Ba", 0.8512, 0.0251, 0.6321], ["O", 0.0278, 0.4631, 0.4186], ["O", 0.2715, 0.5567, 0.8357], ["Ba", 0.155, 0.0859, 0.8059], ["O", 0.6832, 0.7912, 0.0833], ["O", 0.5091, 0.8494, 0.4716], ["Ga", 0.5228, 0.2755, 0.7483], ["O", 0.8535, 0.4125, 0.9071], ["O", 0.4505, 0.1262, 0.4041], ["Ba", 0.4685, 0.54, 0.7646], ["Ba", 0.466, 0.1586, 0.2134], ["Ba", 0.1471, 0.1896, 0.3564], ["Ba", 0.3155, 0.8616, 0.8767], ["Ba", 0.033, 0.7816, 0.0863], ["O", 0.6276, 0.4765, 0.1301], ["O", 0.9002, 0.8851, 0.2], ["Ba", 0.7841, 0.1376, 0.2746], ["O", 0.2906, 0.0481, 0.9407], ["O", 0.2069, 0.2869, 0.5264], ["Ba", 0.9041, 0.3098, 0.4784], ["Ba", 0.0362, 0.5054, 0.2284], ["Ba", 0.0026, 0.7354, 0.7906], ["O", 0.2046, 0.1941, 0.1554], ["O", 0.3148, 0.5722, 0.609], ["O", 0.3916, 0.621, 0.1547], ["Ba", 0.9022, 0.2315, 0.8218], ["O", 0.556, 0.1733, 0.6522], ["O", 0.8143, 0.0464, 0.8487], ["O", 0.3822, 0.3251, 0.1015], ["O", 0.0146, 0.6282, 0.969], ["O", 0.8944, 0.8441, 0.9227], ["Ba", 0.471, 0.8642, 0.6643], ["Ba", 0.6167, 0.0543, 0.8183], ["Ba", 0.6215, 0.3576, 0.5222], ["O", 0.8281, 0.6911, 0.7077], ["O", 0.6643, 0.9329, 0.661], ["O", 0.2496, 0.3879, 0.2796], ["O", 0.2367, 0.8072, 0.0457], ["O", 0.724, 0.2843, 0.3726], ["Ba", 0.7666, 0.503, 0.7308], ["Ba", 0.9477, 0.5994, 0.5297], ["Ba", 0.2041, 0.3765, 0.6974], ["Ba", 0.5598, 0.6426, 0.057], ["Ba", 0.2139, 0.4639, 0.4504], ["O", 0.0908, 0.5619, 0.6926], ["O", 0.6274, 0.0645, 0.1374], ["O", 0.8018, 0.0267, 0.4358], ["O", 0.0109, 0.9514, 0.7456], ["Ga", 0.2462, 0.332, 0.15], ["O", 0.8578, 0.5925, 0.2016], ["O", 0.8753, 0.2126, 0.6432], ["O", 0.9715, 0.2008, 0.2602], ["O", 0.5575, 0.6815, 0.6598], ["Ba", 0.027, 0.2261, 0.0785], ["Ba", 0.7202, 0.7706, 0.5588], ["Ba", 0.2913, 0.7594, 0.2284], ["Ba", 0.3585, 0.9602, 0.3947], ["O", 0.159, 0.9921, 0.4158], ["O", 0.1056, 0.2682, 0.8313], ["O", 0.6414, 0.579, 0.892], ["O", 0.1472, 0.3987, 0.0669], ["O", 0.518, 0.8815, 0.8755], ["O", 0.5527, 0.5018, 0.4037], ["Ba", 0.5188, 0.9195, 0.079], ["Ba", 0.2071, 0.0055, 0.1039], ["O", 0.7948, 0.4677, 0.5344], ["Ba", 0.6548, 0.3783, 0.9628], ["Ba", 0.826, 0.5959, 0.0145], ["Ba", 0.4655, 0.6477, 0.4929], ["Ba", 0.0533, 0.4598, 0.8887], ["Ga", 0.9366, 0.9712, 0.8706], ["Ga", 0.2244, 0.62, 0.7123], ["O", 0.2159, 0.7619, 0.7249], ["O", 0.1357, 0.6636, 0.2094]]}, "structure_after_r2scan": {"lattice_angstrom": [[12.067, -0.08, -0.334], [-0.08, 13.152, 0.615], [-0.334, 0.615, 13.304]], "sites_fractional": [["Ba", 0.7433, 0.741, 0.2456], ["O", 0.3075, 0.0356, 0.6778], ["O", 0.3753, 0.9683, 0.202], ["Ba", 0.7944, 0.9787, 0.0665], ["Ba", 0.2347, 0.5878, 0.0218], ["O", 0.395, 0.3339, 0.7337], ["Ba", 0.4799, 0.4596, 0.2183], ["O", 0.8493, 0.7363, 0.424], ["Ba", 0.7701, 0.4586, 0.3186], ["O", 0.5539, 0.2053, 0.8744], ["Ba", 0.3541, 0.1948, 0.5636], ["Ba", 0.9551, 0.9031, 0.376], ["Ba", 0.6237, 0.0921, 0.5103], ["O", 0.0157, 0.0678, 0.9579], ["Ba", 0.1492, 0.945, 0.6063], ["Ba", 0.7125, 0.8257, 0.8357], ["O", 0.6405, 0.3917, 0.7494], ["Ba", 0.3392, 0.2427, 0.9253], ["Ba", 0.8502, 0.0013, 0.6537], ["O", 0.0114, 0.4643, 0.394], ["O", 0.3119, 0.6337, 0.8438], ["Ba", 0.1194, 0.133, 0.7818], ["O", 0.6489, 0.8406, 0.0771], ["O", 0.4789, 0.8015, 0.4699], ["Ga", 0.5384, 0.2867, 0.753], ["O", 0.8559, 0.3362, 0.9559], ["O", 0.4375, 0.1161, 0.4142], ["Ba", 0.4791, 0.5283, 0.7813], ["Ba", 0.4413, 0.1606, 0.2267], ["Ba", 0.1473, 0.182, 0.3401], ["Ba", 0.2726, 0.869, 0.8682], ["Ba", 0.0045, 0.7459, 0.102], ["O", 0.6729, 0.419, 0.1559], ["O", 0.8946, 0.8765, 0.2021], ["Ba", 0.7837, 0.1463, 0.3008], ["O", 0.3178, 0.0442, 0.9448], ["O", 0.1788, 0.2964, 0.515], ["Ba", 0.9466, 0.3026, 0.5184], ["Ba", 0.0255, 0.4857, 0.1989], ["Ba", 0.0088, 0.7381, 0.8086], ["O", 0.2217, 0.1837, 0.1465], ["O", 0.3184, 0.5775, 0.6288], ["O", 0.4175, 0.6247, 0.1298], ["Ba", 0.7985, 0.2267, 0.8051], ["O", 0.5682, 0.207, 0.6478], ["O", 0.8008, 0.0224, 0.8457], ["O", 0.4012, 0.3282, 0.0873], ["O", 0.006, 0.6011, 0.9761], ["O", 0.9099, 0.8474, 0.9483], ["Ba", 0.4518, 0.8017, 0.6643], ["Ba", 0.505, 0.0402, 0.7783], ["Ba", 0.6515, 0.3828, 0.5443], ["O", 0.8334, 0.7568, 0.702], ["O", 0.6268, 0.9398, 0.6575], ["O", 0.2765, 0.3529, 0.2722], ["O", 0.2174, 0.7985, 0.048], ["O", 0.7469, 0.2671, 0.4306], ["Ba", 0.7577, 0.5652, 0.7266], ["Ba", 0.9649, 0.5978, 0.5176], ["Ba", 0.2067, 0.4038, 0.6724], ["Ba", 0.5273, 0.7095, 0.9923], ["Ba", 0.2134, 0.4656, 0.3975], ["O", 0.0941, 0.5739, 0.7207], ["O", 0.6347, 0.1166, 0.1415], ["O", 0.8015, 0.9971, 0.4558], ["O", 0.0296, 0.9459, 0.7743], ["Ga", 0.2587, 0.3231, 0.1389], ["O", 0.8537, 0.6049, 0.1819], ["O", 0.9366, 0.1753, 0.6803], ["O", 0.9649, 0.2049, 0.246], ["O", 0.5829, 0.6396, 0.6408], ["Ba", 0.01, 0.2275, 0.0633], ["Ba", 0.7032, 0.8018, 0.5343], ["Ba", 0.3167, 0.7462, 0.2138], ["Ba", 0.3548, 0.9425, 0.3909], ["O", 0.1519, 0.9916, 0.4187], ["O", 0.1558, 0.3058, 0.8355], ["O", 0.6556, 0.6168, 0.8878], ["O", 0.1477, 0.3953, 0.0642], ["O", 0.4818, 0.8575, 0.8578], ["O", 0.5837, 0.505, 0.3868], ["Ba", 0.5015, 0.9811, 0.0564], ["Ba", 0.1926, 0.9999, 0.0863], ["O", 0.8419, 0.4566, 0.5817], ["Ba", 0.6488, 0.2848, 0.034], ["Ba", 0.7902, 0.5282, 0.0204], ["Ba", 0.4659, 0.6155, 0.488], ["Ba", 0.0312, 0.4415, 0.8838], ["Ga", 0.9444, 0.9724, 0.8836], ["Ga", 0.2319, 0.6412, 0.7173], ["O", 0.2179, 0.7806, 0.6851], ["O", 0.1713, 0.61, 0.2342]]}, "run_times": ["r²SCAN and HSE06 on the channel's crystal in our DFT code (8 atoms): 8 s on 16 vCPUs (Intel Xeon).", "melt and quench of the insulator on the channel with PET-MAD, 10 runs (264 atoms): 776 to 1,797 s each on 16 vCPUs (AMD EPYC, Intel Xeon).", "r²SCAN relaxation of the stack in our DFT code, 10 runs (360 atoms): 329 to 662 s each on 16 vCPUs (Intel Xeon).", "melt, quench and vibrations of the glass with PET-MAD, on its energy's gradient, 6 runs (92 atoms): 2,334 to 3,340 s each on 4 vCPUs (AMD EPYC).", "r²SCAN relaxation of the glass in our DFT code, 6 runs (92 atoms): 345 to 760 s each on 16 vCPUs (AMD EPYC, Intel Xeon).", "levels of the glass in our DFT code, once with HSE06 and twice with dielectric-dependent PBE0, 6 runs (92 atoms): 337 to 489 s each on 16 vCPUs (AMD EPYC)."]}